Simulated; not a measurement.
{"formula": "Mg2Cd2TeSe3", "space_group": "C2", "property": "point defect", "of": {"defect": "Se on Te's site"}, "method": {"name": "HSE06 supercell at one k-point, with the atoms held where r²SCAN+rVV10 left them after a search in PBEsol, and corrected for its size", "program": "VASP 6.6.1, with our DFT code for the band gap and the permittivities, and pydefect 0.10.1 for the correction", "known_error": "This sort of defect wasn't checked systematically, but donors' levels deeper than 0.1 eV were 0.3 eV from measured ones on average, and anion vacancies' 0.5 eV."}, "notes": ["Charges from +2 to −2 were calculated, in a supercell of 48 atoms whose images lie 11.5 Å apart. There, at one mean-value k-point, away from Γ, VASP relaxed 17 defect structures with PBEsol, and then, with r²SCAN+rVV10, the best at each charge that the defect held. A relaxation stops, often at its first step in the second functional, once it is predicted to gain under 4 meV more in the first or 8 meV in the second, and that gain is counted. One that runs out of steps may have up to 50 meV left. The size correction (after Kumagai and Oba) uses a static permittivity of 8.2 to 8.3 by axis.", "An electron that might trap itself beside it wasn't sought. Only the nearest neighbours are listed, so longer bonds may be left out.", "The remaining notes are on the crystal's structure and ground state.", "The gap in r²SCAN+rVV10 is typically 20 to 30% too narrow, by our tests.", "With spin–orbit coupling a gap in r²SCAN+rVV10 is usually too narrow, so it needn't be nearer the real one than the gap without."], "values": {"host_band_gap_eV": 2.38, "stable_charges": [0], "transition_levels": []}, "structure": {"cell": {"a": 13.672, "b": 6.128, "c": 6.129, "beta": 116.44}, "sites": [["Mg", "4c", 0.132, 0, 0.3975], ["Cd", "4c", 0.128, 0.4753, 0.8691], ["Te", "2a", 0, 0.7496, 0], ["Se", "2b", 0, 0.2245, 0.5], ["Se", "4c", 0.25, 0.2359, 0.2595]], "relaxed_in": "r²SCAN+rVV10", "starting_structure": "a calculated one from the Open Quantum Materials Database"}, "ground_state": {"method": "r²SCAN+rVV10", "program": "our DFT code", "energy_above_hull_meV_per_atom": 49, "magnetic_order": "none"}, "notes_on_the_results": {"notes": ["VASP then ran HSE06 on one of the defect's structures and on the perfect cell, with the atoms held. Those are the states that were stable in r²SCAN or might become so, and the hybrid hasn't tested any other charge. The valence-band top is the perfect cell's highest level, moved by r²SCAN's step from its k-point to the true top, and the gap of 2.4 eV is HSE06's by our DFT code. These values leave out spin–orbit coupling, which narrows the ground state's gap by 0.15 eV.", "The defect is neutral at every Fermi level, with no level found in the gap. No positive state was found to be stable in the gap. No negative state was found to be stable in the gap.", "Counting from the valence-band top, the study from r²SCAN+rVV10's energies, in the same gap, has no level in the gap.", "At a charge of 0, it has 2 Mg at 2.58 Å and 2 Cd at 2.67 Å, where Te had 2 Mg at 2.76 Å and 2 Cd at 2.79 Å."]}, "run_times": {"this_property": ["Our DFT code, r²SCAN single point, 2 runs (8 atoms): 8 s (36 k-points) and 30 s (200 k-points) on 4 vCPUs.", "Our DFT code, r²SCAN single point with band energies (8 atoms, 36 k-points, bands at 106 k-points): 9 s on 16 vCPUs (AMD EPYC).", "Our DFT code, r²SCAN single point with band energies, 2 runs (8 atoms): 8 s (75 k-points, bands at 4 k-points) and 13 s (36 k-points, bands at 5 k-points) on 4 vCPUs.", "Our DFT code, HSE06 single point (8 atoms, 48 k-points): 44 s on 16 vCPUs (AMD EPYC).", "Our DFT code, r²SCAN DFPT Γ-point phonons, permittivity and Born charges with their ground state (8 atoms, 72 k-points, 7×7×7 k-mesh for the density and further k-points of its own for the field's response): 2.6 min on 16 vCPUs (AMD EPYC).", "pydefect, finite-size charge corrections, 16 runs: 2 to 3 s each on 4 vCPUs (AMD EPYC), summing to 47 s.", "Its runs, timed or not, include those on the perfect crystal, and the semilocal search for the defect's structures."]}}